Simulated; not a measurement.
{"formula": "Ho2Fe17C3", "space_group": "R-3m", "property": "orbital make-up of the electronic states", "method": {"name": "r²SCAN, with Löwdin's projections of the states", "program": "our DFT code", "known_error": "In our tests on 61 crystals, our DFT code and VASP agreed within 0.05 eV on a centre and 1 point on a share nine times in ten, but another choice of orbitals often changes a share by 10 to 60% of itself, and typically moves a centre by 0.1 eV, or by 0.3 for an early metal's d and 0.7 for a metal's p."}, "notes": ["Our DFT code projects the states on free atoms' orbitals, made orthogonal by Löwdin's method, and our own script averages over energy, so counts and shares are approximate.", "A shell's centre is the mean energy of the middle 80% of its filled states, over all its element's atoms, and its marks are the means around their 10% and 90% points. Its count includes its share of the bonds, so a formally empty shell has one too.", "Energies are from the Fermi level, and states are counted down to −12 eV, or −17 for Ho 5d and C 2p. A shell may have gaps between its marks, so its centre is a mean and needn't be a level. Weight in a distant band can pull a mark far out, and the centre too.", "Densities of states are of both spins, and are converged to about 5%, except beside narrow peaks and in dips. Those at the Fermi level are averaged over about 0.1 eV, so beside a steep edge they take in its tail.", "The rest of the states lies in shells that aren't named, such as most elements' outer s, or in no orbital, as between the atoms. Most metals' empty p shells aren't projected on, so their neighbours' counts and shares take in part of that weight.", "The d shell of Ho is wide enough to take in part of the neighbours' states, so its weight in the filled states and at the Fermi level can be too high.", "The remaining notes are on the crystal's structure and ground state.", "Ho is calculated as trivalent, with its 4f electrons held in the core, so their moment and levels are left out. Its PAW file is pslibrary's, regenerated with an added f projector that was set by agreement with VASP.", "r²SCAN puts the magnetic metals Cr, Fe and Co too low in energy beside many of their compounds, so one that has been made can seem unstable, most of all where that element is among its competing phases.", "r²SCAN can give a metal moments that are too large, or that the real one lacks, and can choose the wrong order."], "values": {"filled_shells": {"Ho 5d": {"electrons_per_atom": 2.3, "centre_eV": -2.84, "lower_mark_eV": null, "upper_mark_eV": -0.5}, "Fe 3d": {"electrons_per_atom": 6.7, "centre_eV": -2.64, "lower_mark_eV": -4.7, "upper_mark_eV": -0.9}, "C 2p": {"electrons_per_atom": 3.5, "centre_eV": -4.55, "lower_mark_eV": -6.3, "upper_mark_eV": -1.4}}, "states_at_the_fermi_level_per_eV_per_atom": 0.52, "mean_states_per_eV_per_atom_in_ranges_from_the_fermi_level": {"−1.5 to 0 eV": 0.99, "−0.3 to 0 eV": 0.53, "0 to 0.3 eV": 0.48, "0 to 1.5 eV": 0.66}, "shares_at_the_fermi_level_percent": {"Fe 3d": 61, "C 2p": 16, "Ho 5d": 9, "the rest": 14}, "states_at_the_fermi_level_per_eV_per_atom_of_its_element": {"Ho 5d": 0.49, "Fe 3d": 0.41, "C 2p": 0.6}}, "structure": {"cell": {"a": 8.683, "c": 12.533}, "sites": [["Ho", "6c", 0, 0, 0.341], ["Fe", "6c", 0, 0, 0.0964], ["Fe", "9d", 0.5, 0, 0.5], ["Fe", "18f", 0.2834, 0, 0], ["Fe", "18h", 0.163, 0.837, 0.1797], ["C", "9e", 0.5, 0, 0]], "relaxed_in": "r²SCAN", "starting_structure": "a calculated one from the Materials Project"}, "ground_state": {"method": "r²SCAN", "program": "our DFT code", "energy_above_hull_meV_per_atom": 47, "magnetic_order_without_4f_moments": "ferromagnetic"}, "notes_on_the_results": {"notes": ["Part of Ho 5d lies far down, among the s bands, which pull its lower mark down to −8.1 eV, so that isn't given as a value.", "Within 1.5 eV of the Fermi level the density of states, per eV and atom and averaged over about 0.1 eV, is highest (1.59) at −1.40 eV. Within 1.5 eV of the Fermi level it is lowest (0.47) at +0.25 eV."]}, "run_times": {"this_property": ["Our DFT code, r²SCAN single point with density of states (22 atoms, 6×6×6 k-mesh, 10×10×10 k-mesh for the density of states, spin-polarised): 2.0 min on 16 vCPUs (AMD EPYC)."]}}